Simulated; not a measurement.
{"formula": "Nb2MoMn", "space_group": "Fm-3m", "property": "orbital make-up of the electronic states", "method": {"name": "r²SCAN, with Löwdin's projections of the states", "program": "our DFT code", "known_error": "In our tests on 61 crystals, our DFT code and VASP agreed within 0.05 eV on a centre and 1 point on a share nine times in ten, but another choice of orbitals often changes a share by 10 to 60% of itself, and typically moves a centre by 0.1 eV, or by 0.3 for an early metal's d and 0.7 for a metal's p."}, "notes": ["Our DFT code projects the states on free atoms' orbitals, made orthogonal by Löwdin's method, and our own script averages over energy, so counts and shares are approximate.", "A shell's centre is the mean energy of the middle 80% of its filled states, over all its element's atoms, and its marks are the means around their 10% and 90% points. Its count includes its share of the bonds, so a formally empty shell has one too.", "Energies are from the Fermi level, and states are counted down to −12 eV, or −17 for Nb 4d and Mo 4d. A shell may have gaps between its marks, so its centre is a mean and needn't be a level. Weight in a distant band can pull a mark far out, and the centre too.", "Densities of states are of both spins, and are converged to about 5%, except beside narrow peaks and in dips. Those at the Fermi level are averaged over about 0.1 eV, so beside a steep edge they take in its tail.", "The rest of the states lies in shells that aren't named, such as most elements' outer s, or in no orbital, as between the atoms. Most metals' empty p shells aren't projected on, so their neighbours' counts and shares take in part of that weight.", "The remaining notes are on the crystal's structure and ground state.", "r²SCAN can give a metal moments that are too large, or that the real one lacks, and can choose the wrong order."], "values": {"filled_shells": {"Nb 4d": {"electrons_per_atom": 4.2, "centre_eV": -2.35, "lower_mark_eV": -4.1, "upper_mark_eV": -0.7}, "Mo 4d": {"electrons_per_atom": 5.4, "centre_eV": -2.22, "lower_mark_eV": -4.0, "upper_mark_eV": -0.7}, "Mn 3d": {"electrons_per_atom": 5.8, "centre_eV": -1.84, "lower_mark_eV": -3.4, "upper_mark_eV": -0.5}}, "states_at_the_fermi_level_per_eV_per_atom": 0.39, "mean_states_per_eV_per_atom_in_ranges_from_the_fermi_level": {"−1.5 to 0 eV": 1.21, "−0.3 to 0 eV": 0.51, "0 to 0.3 eV": 0.4, "0 to 1.5 eV": 0.74}, "shares_at_the_fermi_level_percent": {"Mn 3d": 30, "Nb 4d": 30, "Mo 4d": 18, "the rest": 22}, "states_at_the_fermi_level_per_eV_per_atom_of_its_element": {"Nb 4d": 0.23, "Mo 4d": 0.27, "Mn 3d": 0.47}}, "structure": {"cell": {"a": 6.307}, "sites": [["Nb", "8c", 0.25, 0.25, 0.25], ["Mo", "4a", 0, 0, 0], ["Mn", "4b", 0.5, 0.5, 0.5]], "relaxed_in": "r²SCAN", "starting_structure": "a calculated one from the Alexandria database"}, "ground_state": {"method": "r²SCAN", "program": "our DFT code", "energy_above_hull_meV_per_atom": 72, "magnetic_order": "ferromagnetic"}, "notes_on_the_results": {"notes": ["Within 1.5 eV of the Fermi level the density of states, per eV and atom and averaged over about 0.1 eV, is highest (1.56) at −0.85 eV. Within 1.5 eV of the Fermi level it is lowest (0.39) at the Fermi level."]}, "run_times": {"this_property": ["Our DFT code, r²SCAN single point with density of states (4 atoms, 10×10×10 k-mesh, 18×18×18 k-mesh for the density of states, spin-polarised): 25 s on 4 vCPUs (AMD EPYC)."]}}